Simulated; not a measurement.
{"formula": "Sm3AgSiS7", "space_group": "P6_3", "property": "band gap", "method": {"name": "HSE06, without phonons or spin–orbit coupling", "program": "our DFT code", "known_error": "In our tests on 80 compounds of Cu or Ag, HSE06 missed the measured gap by 0.35 eV on average, and was usually too narrow."}, "notes": ["HSE06's band edges were sought on its k-mesh, at points where the ground state's bands lie at or near their edges, and where its own levels pointed to a narrower gap. So a place that symmetry doesn't fix is usually taken from those bands, and is only rough.", "Real 4f levels can lie within the gap, and absorb light below it.", "Coordinates of k are in the reciprocal axes of the conventional cell.", "The remaining notes are on the crystal's structure and ground state.", "Sm is calculated as trivalent, with its 4f electrons held in the core, so their moment and levels are left out. Its PAW file is pslibrary's, regenerated with an added f projector that was set by agreement with VASP.", "Sm's empty 4f level may really lie below the conduction band, and narrow the gap."], "values": {"band_gap_eV": 2.64, "gap_type": "indirect", "valence_top_at": "near k = (0, 0, 0.25)", "conduction_bottom_at": "K", "least_direct_gap_eV": 2.84, "least_direct_gap_at": "near k = (0.33, 0.17, 0)"}, "structure": {"cell": {"a": 10.209, "c": 5.711}, "sites": [["Ag", "2a", 0, 0, 0], ["Sm", "6c", 0.1243, 0.36, 0.4537], ["Si", "2b", "1/3", "2/3", 0.8632], ["S", "2b", "1/3", "2/3", 0.231], ["S", "6c", 0.093, 0.2697, 0.9703], ["S", "6c", 0.1139, 0.5898, 0.7167]], "relaxed_in": "r²SCAN", "starting_structure": "a calculated one from the Materials Project"}, "ground_state": {"method": "r²SCAN", "program": "our DFT code", "energy_above_hull_meV_per_atom": 0, "band_gap_eV": 2.07, "magnetic_order_without_4f_moments": "none"}, "run_times": {"this_property": ["Our DFT code, HSE06 single point with band energies (24 atoms, 36 k-points, bands at 4 k-points): 7.7 min on 16 vCPUs (AMD EPYC)."]}}